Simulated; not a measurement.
{"series": "Loss of NHiPr from MCl3(NHiPr) as a radical, in the gas", "what_changes": "the central atom, M", "about": "These values are gathered from the members' own records, and the series may have further members that aren't given here. A pair of members is compared in the methods that have both. The methods disagree on it if two put it in opposite orders, each by more than any stated margin, and it's otherwise too close to tell if one is within that margin. Signs are counted likewise. A percentage is null where the mean size is within the margin. Agreement between methods doesn't show that they're right.", "quantities": [{"quantity": "the reaction's enthalpy at 298 K, in kJ/mol", "methods_and_checks": [{"for": ["TiCl3(NHiPr)", "ZrCl3(NHiPr)", "HfCl3(NHiPr)"], "about": "Single points, in Gaussian bases, on PBE0-D3(BJ) structures, with shared vibrational and spin–orbit terms. CCSD(T) is in a triple-zeta basis, with MP2's correction to quadruple zeta. A member may never have been made. The check that follows covers only the members that are marked as within it. On 30 measured transition metals' bond enthalpies (nearly all to F, Cl or methyl, and none of them to Zr or Hf), ωB97M-V is off by a mean of 18 kJ/mol (4.8%), and passes the marks that were set beforehand."}, {"for": ["SiCl3(NHiPr)", "GeCl3(NHiPr)", "SnCl3(NHiPr)"], "about": "Single points, in Gaussian bases, on PBE0-D3(BJ) structures, with shared vibrational and spin–orbit terms. CCSD(T) is in a triple-zeta basis, with MP2's correction to quadruple zeta. A member may never have been made. The check that follows covers only the members that are marked as within it. On 36 measured main-group bond enthalpies (nearly all to H, halogens or alkyls, and none of them to Ga or In), ωB97M-V is off by a mean of 10 kJ/mol (3.1%), and passes the marks that were set beforehand."}], "members": [{"member": "TiCl3(NHiPr)", "note": "ωB97M-V's reaction energy is 36 kJ/mol below CCSD(T)'s 352 (both electronic), so the main value is unsure.", "ωB97M-V": 305.1, "PBE0-D3(BJ)": 313.7, "r²SCAN-D4": 333.3, "ωB97M(2)": 336.5, "CCSD(T)": 340.8}, {"member": "ZrCl3(NHiPr)", "ωB97M-V": 399.6, "PBE0-D3(BJ)": 393.1, "r²SCAN-D4": 387.2, "ωB97M(2)": 406.8, "CCSD(T)": 407.0}, {"member": "HfCl3(NHiPr)", "ωB97M-V": 428.8, "PBE0-D3(BJ)": 418.4, "r²SCAN-D4": 412.0, "ωB97M(2)": 436.9, "CCSD(T)": 436.3}, {"member": "SiCl3(NHiPr)", "ωB97M-V": 445.4, "PBE0-D3(BJ)": 419.6, "r²SCAN-D4": 405.2, "ωB97M(2)": 448.5, "CCSD(T)": 443.3}, {"member": "GeCl3(NHiPr)", "ωB97M-V": 327.1, "PBE0-D3(BJ)": 315.1, "r²SCAN-D4": 299.9, "ωB97M(2)": 342.5, "CCSD(T)": 342.3}, {"member": "SnCl3(NHiPr)", "ωB97M-V": 279.1, "PBE0-D3(BJ)": 264.3, "r²SCAN-D4": 251.0, "ωB97M(2)": 290.2, "CCSD(T)": 287.8}], "agreement": {"margin": 4.0, "all methods": {"on_each_member's_sign": {"agree": 6, "disagree": 0}, "on_each_pair's_order": {"agree": 13, "disagree": 2}}, "PBE0-D3(BJ) against ωB97M-V": {"on_each_member's_sign": {"agree": 6, "disagree": 0}, "on_each_pair's_order": {"agree": 13, "disagree": 0, "too_close_to_tell": 2}, "mean_difference": -10.2, "mean_absolute_difference_as_percent_of_the_mean_size": 3.6, "mean_absolute_difference_in_changes_between_members_as_percent_of_their_mean_size": 15.6}, "r²SCAN-D4 against ωB97M-V": {"on_each_member's_sign": {"agree": 6, "disagree": 0}, "on_each_pair's_order": {"agree": 13, "disagree": 2}, "mean_difference": -16.1, "mean_absolute_difference_as_percent_of_the_mean_size": 7.0, "mean_absolute_difference_in_changes_between_members_as_percent_of_their_mean_size": 31.3}, "ωB97M(2) against ωB97M-V": {"on_each_member's_sign": {"agree": 6, "disagree": 0}, "on_each_pair's_order": {"agree": 15, "disagree": 0}, "mean_difference": 12.7, "mean_absolute_difference_as_percent_of_the_mean_size": 3.5, "mean_absolute_difference_in_changes_between_members_as_percent_of_their_mean_size": 13.3}, "CCSD(T) against ωB97M-V": {"on_each_member's_sign": {"agree": 6, "disagree": 0}, "on_each_pair's_order": {"agree": 14, "disagree": 0, "too_close_to_tell": 1}, "mean_difference": 12.1, "mean_absolute_difference_as_percent_of_the_mean_size": 3.5, "mean_absolute_difference_in_changes_between_members_as_percent_of_their_mean_size": 16.8}}}, {"quantity": "the length of the bond that breaks, in Å", "methods_and_checks": ["Relaxed in PBE0-D3(BJ), in the DFT code. On 33 measured gas-phase bond lengths, PBE0-D3(BJ) is off by a mean of 0.009 Å (0.5%), and passes the marks that were set beforehand."], "members": [{"member": "TiCl3(NHiPr)", "PBE0-D3(BJ)": 1.823}, {"member": "ZrCl3(NHiPr)", "PBE0-D3(BJ)": 1.972}, {"member": "HfCl3(NHiPr)", "PBE0-D3(BJ)": 1.968}, {"member": "SiCl3(NHiPr)", "PBE0-D3(BJ)": 1.673}, {"member": "GeCl3(NHiPr)", "PBE0-D3(BJ)": 1.787}, {"member": "SnCl3(NHiPr)", "PBE0-D3(BJ)": 1.995}]}]}